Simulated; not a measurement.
{"title": "A matched pair for the selective deposition of Ru: Ru(tmm)(CO)₃, with MeSH as the inhibitor, on Cu(111) and on SiOCH", "precursor": "Ru(tmm)(CO)₃ [tricarbonyl(trimethylenemethane)ruthenium]", "inhibitor": "MeSH [methanethiol]", "co-reactant": "H₂ [hydrogen]", "series": ["Selective deposition: Ru(tmm)(CO)₃ [tricarbonyl(trimethylenemethane)ruthenium], after each inhibitor, on two surfaces. The first is bare Cu(111), and the second is methylated amorphous SiO₂ (a model of SiOCH), with 2.8 Si–CH₃ and 1.4 OH per nm²"], "method": "Plane-wave PAW DFT, on periodic slabs. Learned potentials quenched any glass and proposed the poses and paths, and r²SCAN+rVV10 refined the lowest, so it gives the structures, bond lengths and charges. The other functionals' energies are single points on those structures, with hybrids only where the slab has a gap. A lower pose or path may exist, and only a few sorts of first reaction were searched. On a layer those were up to three sorts at what is left of the surface, and one attack on the inhibitor.", "known_errors": "Such calculations failed our test of whether they predict a measured selectivity. A kinetic rule, which we fixed beforehand, turned their energies into a call of growth on one surface, on the other, or with no selectivity. It was right for 22 of 50 published cases (44%), where always saying “no selectivity” is right for 25. Of the 25 selective cases it got 6 and had 3 backwards, and it called 9 of the other 25 selective. Where all the functionals agreed it was right for 19 of 38. On 24 further cases it got 11, as does that same guess. This tests the slabs, the energies and that rule together, and says nothing of any one energy's accuracy. The simpler comparisons of rates that are given here weren't tested themselves, and neither they nor the methods' agreement should be read as a forecast of whether or where a film grows. Each surface is one small, ideal patch, which is taken to stay as it is. A rate is that of the most reactive site that was found, however scarce, so a face with few such sites can seem as reactive as one with many. Steps, grain boundaries, dirt, later reactions, the precursor's decomposition in the gas and the growth of nuclei are left out, so a ratio of first steps' rates isn't a film's selectivity. This method's transition states missed our check against measurements: r²SCAN+rVV10 put 18 of 19, mostly of small molecules on silicon and metals, lower against the gas than experiments do, and was off by 0.38 eV on average (76% of their mean size, or 3.7 decades in a rate at 250 °C), and rev-vdW-DF2 by 0.30 eV (59%). A second check judged r²SCAN+rVV10's mean errors by pass marks that we fixed beforehand. Its measurements are mostly of small molecules, and its desorptions mostly of weakly bound ones, near 200 K. The 55 free-energy barriers to desorption from metals were 22% off, mostly too high, which passes, but is no better than guessing one value for all (rev-vdW-DF2 was 30% off, mostly too low, and misses). Without Au and Ag r²SCAN+rVV10's error is 32%, which would miss. The 31 on bare oxides and graphite were 18% off, which passes (rev-vdW-DF2 was 29% off, and misses). The 20 prefactors of desorption were 1.5 decades off, mostly too high, which only just passes, but is no better than guessing one value for all. The 16 free-energy barriers to a first reaction on metals were 26% off, mostly too low, which misses (rev-vdW-DF2 was 26% off, mostly too low, and misses). The 14 free-energy barriers to a layer's decomposition on metals were 51% off, mostly too high, which misses, and is no better than guessing one value for all (rev-vdW-DF2 was 50% off, and misses). The worst was four times too high, in a perfect layer that left its fragments no free site, and 3 more layers gave no value. The 10 chances that a precursor reacts at a collision were 4.2 decades off, too high in 8, which misses, and is no better than guessing one value for all (rev-vdW-DF2 was 4.0 decades off, too high in 8, and misses). About half of those references are our estimates from the dose that saturates a face, whereas the calculation is for its best site. The 12 chances that H₂ or CH₄ reacts at a collision with a metal were 1.6 decades off, too high in 12, which passes (rev-vdW-DF2 was 1.0 decades off, too high in 10, and passes). The 43 full layers' densities were 27% off, which misses. On metals the outcome was right for 42 of 43 molecules that react on heating, and 18 of 27 that leave whole, which misses. Another 5 of its slowest cases hadn't ended. No rate was checked for a precursor of Mo, Ru or Hf, on a native oxide, or for any precursor on a layer. The SiOCH slab may not be in its lowest form. ", "definitions": "Energies are electronic ones, in eV, with no zero-point term. A binding energy, a top and a reaction energy count from the surface and the molecule apart, and are negative where they lie lower. A reaction's top is its highest saddle, or what stands in for one, and its products may lie higher still. Its barrier is that top above the whole molecule's bound state, as it's given. No barrier was searched between that state and the gas or a path's start, so the desorption barrier is taken as the binding's size. A reaction's values are those of the site where its path was followed, and its product may lie lower at another. A table of the fastest reaction's rates takes each method's own fastest at each temperature. But on a layer each reaction's way in from the gas was followed too, and gives the top where it's the harder step. A layer's loss counts from the intact layer, with any co-reactant apart. It's that of one of the better-held molecules, so a weaker one may go sooner, and the last ones later. A method that has no value for it is given r²SCAN+rVV10's in the fates. Those and the uptakes are a freshly dosed layer's, before any co-reactant. A star marks what is bound to the surface, and ·H a molecule or ligand that has taken up a hydrogen.", "rates": {"about": "Rates are by transition-state theory, from each named method's energies on r²SCAN+rVV10's structures, with a value for each temperature. The spread is the range of the methods' logarithms. rev-vdW-DF2 and optB88-vdW are close kin, so their agreement shows little. Gases are ideal, with their translation, rigid rotation, symmetry number and spin. Calculated vibrations are r²SCAN+rVV10's harmonic ones, of the whole molecule and of the surface's light atoms that it engages. A small imaginary one counts as real, and any under 50 cm⁻¹ is raised to that. Estimated vibrations come from a rule of ours, which turns a gas's rigid motions into soft vibrations and is fitted to calculated ones, so their prefactors are only typical ones. On 919 calculated states, most of them outside that fit, it misses the free energy's thermal part by 12% on average (about 13-fold in a rate at 280 °C), and by far more with bulky ligands, so it's shifted to match a like calculated state where there is one. For a bulky precursor that is bonded or reacting on an insulator's layer, that shift instead comes from fits of ours to how tightly its structure is held, made on about 4,000 calculated states. With each face left out in turn, they miss those states' thermal part by 5% on average (about threefold in a rate at 250 °C). They're less sure in the most crowded states, and at a top that is no saddle. On a conductor's layer the same fits are used, and are less sure, since they were made on insulators. They're corrected there by half of their mean miss on the clean face, for that precursor or else for others. Every site is taken to cover 0.2 nm², to match the calculated one, to ignore its neighbours and to trap each molecule that strikes it while it's empty. Desorption follows from that by detailed balance. “At once” marks a constant over kT/h, about 10¹³ s⁻¹, where this theory fails and no spread is given. A reaction's rate is how fast an unreacted site is converted for good, if that were its only reaction. A product can fall back until its by-product leaves, or until a further step uses it up, which is assumed to take a second. Only the time that a site spends unreacted is counted, unless a reaction's note says otherwise, so a rate can exceed that step's. A layer's group that leaves as a molecule counts as lost only once it's in the gas. An H atom that splits off an arriving molecule on a metal is assumed not to return. The rate includes the wait for a molecule, so it can't exceed the collisions, and methods that all reach that limit may still differ on the barrier. Tunnelling, other conformers and a weakly bound molecule's free gliding are left out, so the spread isn't the whole error. These are single steps on an ideal face, and not rates of growth.", "celsius": [150, 250, 350], "pressures_Pa": {"precursor": 10, "inhibitor": 100, "co-reactant": 100}}, "surfaces": {"Cu(111)": {"is": "bare Cu(111)", "work_function_eV": {"r²SCAN+rVV10": 4.93}}, "SiOCH": {"is": "methylated amorphous SiO₂ (a model of SiOCH), with 2.8 Si–CH₃ and 1.4 OH per nm²", "note": "This is one patch of 1.5 nm² of one glass, whose sites differ from each other and from other patches'. It has strained small rings, and hollows about 5 Å deep. Its methyls are all on top, where a real low-k film also has them inside, and often pores.", "slab's_band_edges_from_the_vacuum_eV": {"r²SCAN+rVV10": {"highest_filled": -7.73, "lowest_empty": -1.43}, "HSE06-D3(BJ)": {"highest_filled": -8.57, "lowest_empty": -1.24}}}}, "precursor_on_the_clean_surfaces": {"Cu(111)": {"cell": "0.88 nm², 64 atoms before the gas, 4×4 k-points and 540 eV", "doubts": ["Some of these results are doubtful; see the notes after them."], "whole_molecule": {"held_by": "3 bonds between its C and the face's Cu and 3 bonds between its Ru and the face's Cu", "shortest_distances_Å": {"its C to the face's Cu": 1.97, "its Ru to the face's Cu": 2.8}, "its_most_stretched_bond": "Ru–C, by 7%", "bader_charge_of_the_bound_molecule_e": -0.49, "binding_energy_eV": {"r²SCAN+rVV10": -0.74, "rev-vdW-DF2": -0.19, "optB88-vdW": -0.2, "spread": "0.55 eV (74%)"}, "vibrations": "calculated", "desorption": {"log10_prefactor_per_second_at_250_C": 18.4, "log10_rate_constant_per_second": {"r²SCAN+rVV10": [10.4, 11.9, 12.9], "rev-vdW-DF2": ["at once", "at once", "at once"], "optB88-vdW": ["at once", "at once", "at once"]}}}, "fastest_reaction_by_r²SCAN+rVV10_at_250_C": {"equation": "Ru(tmm)(CO)₃ → Ru(tmm)(CO)₂* + CO*", "doubts": ["Its top is the highest structure on the lowest way through all that DFT's search calculated, and may be no true saddle.", "Some of these results are doubtful; see the notes after them."], "sort": "scission of its Ru–CO bond", "lengths_at_its_top_Å": {"Ru–C, parting": 2.1}, "bader_charge_of_the_gas's_atoms_at_its_end_e": -0.65, "barrier_eV": {"r²SCAN+rVV10": 0.12, "rev-vdW-DF2": 0.14, "optB88-vdW": 0.16, "spread": "0.04 eV (33%)"}, "top_eV": {"r²SCAN+rVV10": -0.62, "rev-vdW-DF2": -0.05, "optB88-vdW": -0.04, "spread": "0.58 eV (94%)"}, "reaction_energy_eV": {"r²SCAN+rVV10": -1.67, "rev-vdW-DF2": -1.08, "optB88-vdW": -1.12, "spread": "0.59 eV (35%)"}, "vibrations": "calculated", "log10_prefactor_per_second_at_250_C": 13.4, "notes_on_the_results": {"doubts": ["An approximate top stands in for its transition state, so its rate is rough. By r²SCAN+rVV10 at 250 °C its product mostly falls back, so its rate rests on the assumed further step, and would be higher if that is quicker, as when its parts move apart on the metal or one of them desorbs."]}}, "other_reactions": [{"equation": "Ru(tmm)(CO)₃ → Ru(CO)₃* + tmm*", "doubts": ["Some of these results are doubtful; see the notes after them."], "r²SCAN+rVV10": {"top_eV": -0.54, "reaction_energy_eV": -1.66}, "notes_on_the_results": {"doubts": ["At 250 °C its product mostly falls back.", "One of its bonds parts where no saddle was located, so its saddle is that of another stage.", "Its saddle is very loose, or another motion's.", "On its path the molecule comes near its periodic image, so the values include that contact."]}}, {"equation": "Ru(tmm)(CO)₃ → C₇H₅O₃Ru* + H*, by C–H scission", "r²SCAN+rVV10": {"top_eV": -0.05, "reaction_energy_eV": -0.54}}], "notes_on_the_results": {"doubts": ["The lowest pose, at -1.38 eV in r²SCAN+rVV10, has one of the molecule's own bonds open. It isn't taken as the bound molecule, as a reaction's path opens such a bond on its way. That can be easy, and a molecule that settles in that pose is held more firmly, and may face higher barriers, than is given."]}}, "SiOCH": {"cell": "1.45 nm², 109 atoms before the gas, 1×1 k-points and 540 eV", "whole_molecule": {"held_by": "1 hydrogen bond between its O and the face's H", "shortest_distances_Å": {"its O to the face's H": 2.1}, "bader_charge_of_the_bound_molecule_e": 0.0, "binding_energy_eV": {"r²SCAN+rVV10": -0.62, "rev-vdW-DF2": -0.55, "optB88-vdW": -0.78, "HSE06-D3(BJ)": -0.7, "ωB97M-V": -0.64, "spread": "0.23 eV (37%)"}, "vibrations": "calculated", "desorption": {"log10_prefactor_per_second_at_250_C": 17.4, "log10_rate_constant_per_second": {"r²SCAN+rVV10": [11.4, 12.6, "at once"], "rev-vdW-DF2": [12.3, "at once", "at once"], "optB88-vdW": [9.5, 11.0, 12.0], "HSE06-D3(BJ)": [10.5, 11.8, 12.7], "ωB97M-V": [11.2, 12.4, "at once"], "spread": [2.8, null, null]}}}, "fastest_reaction_by_r²SCAN+rVV10_at_250_C": {"equation": "O–H* + Ru(tmm)(CO)₃ → O–Ru(CO)₃(tmm·H)*", "doubts": ["Some of these results are doubtful; see the notes after them."], "sort": "addition of the face's O–H to its tmm ligand and its Ru", "lengths_at_its_top_Å": {"O–H, parting": 0.99, "H–C, forming": 1.87, "Ru–O, forming": 2.7}, "bader_charge_of_the_gas's_atoms_at_its_end_e": 0.73, "barrier_eV": {"r²SCAN+rVV10": 1.07, "rev-vdW-DF2": 1.01, "optB88-vdW": 1.0, "HSE06-D3(BJ)": 1.14, "ωB97M-V": 1.27, "spread": "0.27 eV (25%)"}, "top_eV": {"r²SCAN+rVV10": 0.46, "rev-vdW-DF2": 0.47, "optB88-vdW": 0.22, "HSE06-D3(BJ)": 0.44, "ωB97M-V": 0.63, "spread": "0.41 eV (89%)"}, "reaction_energy_eV": {"r²SCAN+rVV10": -0.94, "rev-vdW-DF2": -0.77, "optB88-vdW": -1.09, "HSE06-D3(BJ)": -0.95, "ωB97M-V": -1.05, "spread": "0.32 eV (34%)"}, "vibrations": "calculated", "log10_prefactor_per_second_at_250_C": 13.0, "notes_on_the_results": {"doubts": ["By r²SCAN+rVV10 at 250 °C its product mostly falls back, so its rate rests on the assumed further step, and would be higher if that is quicker.", "Its saddle is very loose, or another motion's.", "Its reaction energy is that of a lower form of the product, to which no way was calculated."]}}, "other_reactions": [{"equation": "Ru(tmm)(CO)₃ → Ru(tmm)(CO)₂* + CO", "r²SCAN+rVV10": {"top_eV": 1.2, "reaction_energy_with_the_by_product_in_the_gas_eV": 1.17}}]}}, "inhibitor_on_the_clean_surfaces": {"Cu(111)": {"cell": "0.88 nm², 64 atoms before the gas, 4×4 k-points and 510 eV", "whole_molecule": {"held_by": "1 bond between its S and the face's Cu", "shortest_distances_Å": {"its S to the face's Cu": 2.33}, "bader_charge_of_the_bound_molecule_e": 0.09, "binding_energy_eV": {"r²SCAN+rVV10": -0.86, "rev-vdW-DF2": -0.69, "optB88-vdW": -0.71, "spread": "0.17 eV (20%)"}, "vibrations": "calculated", "desorption": {"log10_prefactor_per_second_at_250_C": 16.0, "log10_rate_constant_per_second": {"r²SCAN+rVV10": [6.9, 8.7, 9.8], "rev-vdW-DF2": [9.0, 10.3, 11.2], "optB88-vdW": [8.7, 10.1, 11.0], "spread": [2.1, 1.6, 1.4]}}}, "fastest_reaction_by_r²SCAN+rVV10_at_250_C": {"equation": "MeSH → SMe* + H*, by S–H scission", "doubts": ["Some of these results are doubtful; see the notes after them."], "sort": "scission of its S–H bond", "lengths_at_its_top_Å": {"S–H, parting": 1.68}, "bader_charge_of_the_gas's_atoms_at_its_end_e": -0.65, "barrier_eV": {"r²SCAN+rVV10": 0.41, "rev-vdW-DF2": 0.47, "optB88-vdW": 0.55, "spread": "0.14 eV (34%)"}, "top_eV": {"r²SCAN+rVV10": -0.46, "rev-vdW-DF2": -0.21, "optB88-vdW": -0.16, "spread": "0.30 eV (65%)"}, "reaction_energy_eV": {"r²SCAN+rVV10": -1.59, "rev-vdW-DF2": -1.17, "optB88-vdW": -1.13, "spread": "0.46 eV (29%)"}, "vibrations": "calculated", "log10_prefactor_per_second_at_250_C": 13.0, "notes_on_the_results": {"doubts": ["By r²SCAN+rVV10 at 250 °C its H could return within a second, so its rate holds only if that H is carried off."]}}, "log10_rate_of_the_fastest_reaction_per_site_per_second": {"r²SCAN+rVV10": [5.6, 5.5, 5.4], "rev-vdW-DF2": [5.2, 4.7, 4.4], "optB88-vdW": [4.6, 4.2, 3.9], "spread": [1.0, 1.3, 1.5]}, "other_reactions": [{"equation": "MeSH → CH₃S* + H*, by C–H scission", "r²SCAN+rVV10": {"top_eV": 0.58, "reaction_energy_eV": -0.23}}]}, "SiOCH": {"cell": "1.45 nm², 109 atoms before the gas, 1×1 k-points and 540 eV", "whole_molecule": {"held_by": "1 hydrogen bond between its S and the face's H", "shortest_distances_Å": {"its S to the face's H": 2.3}, "bader_charge_of_the_bound_molecule_e": 0.05, "binding_energy_eV": {"r²SCAN+rVV10": -0.55, "rev-vdW-DF2": -0.55, "optB88-vdW": -0.66, "HSE06-D3(BJ)": -0.63, "ωB97M-V": -0.54, "spread": "0.12 eV (22%)"}, "vibrations": "calculated", "desorption": {"log10_prefactor_per_second_at_250_C": 15.5, "log10_rate_constant_per_second": {"r²SCAN+rVV10": [10.3, 11.4, 12.0], "rev-vdW-DF2": [10.4, 11.4, 12.0], "optB88-vdW": [9.0, 10.3, 11.1], "HSE06-D3(BJ)": [9.4, 10.6, 11.4], "ωB97M-V": [10.4, 11.4, 12.1], "spread": [1.4, 1.1, 1.0]}}}, "fastest_reaction_by_r²SCAN+rVV10_at_250_C": {"equation": "OH* + MeSH → SMe* + H₂O", "sort": "condensation of its S–H with the face's O–H group", "lengths_at_its_top_Å": {"S–H, parting": 1.76, "Si–O, parting": 1.8, "H–O, forming": 1.12, "Si–S, forming": 2.4}, "barrier_eV": {"r²SCAN+rVV10": 1.6, "rev-vdW-DF2": 1.57, "optB88-vdW": 1.66, "HSE06-D3(BJ)": 1.66, "ωB97M-V": 1.75, "spread": "0.18 eV (11%)"}, "top_eV": {"r²SCAN+rVV10": 1.05, "rev-vdW-DF2": 1.02, "optB88-vdW": 1.0, "HSE06-D3(BJ)": 1.03, "ωB97M-V": 1.21, "spread": "0.21 eV (20%)"}, "reaction_energy_with_the_by_product_in_the_gas_eV": {"r²SCAN+rVV10": 0.44, "rev-vdW-DF2": 0.39, "optB88-vdW": 0.36, "HSE06-D3(BJ)": 0.31, "ωB97M-V": 0.42, "spread": "0.13 eV (30%)"}, "desorption_barrier_of_the_by_product_eV": {"r²SCAN+rVV10": 0.34, "rev-vdW-DF2": 0.28, "optB88-vdW": 0.34, "HSE06-D3(BJ)": 0.3, "ωB97M-V": 0.31, "spread": "0.06 eV (18%)"}, "vibrations": "calculated and estimated", "log10_prefactor_per_second_at_250_C": 11.2}, "log10_rate_of_the_fastest_reaction_per_site_per_second": {"r²SCAN+rVV10": [-10.4, -9.5, -7.8], "rev-vdW-DF2": [-11.6, -9.2, -7.6], "optB88-vdW": [-10.9, -9.0, -7.4], "HSE06-D3(BJ)": [-9.3, -9.3, -7.7], "ωB97M-V": [-11.8, -10.8, -9.1], "spread": [2.5, 1.8, 1.7]}, "other_reactions": [{"equation": "MeSH → SMe* + H*, by S–H scission, opening one of the face's Si–O bonds", "r²SCAN+rVV10": {"top_eV": 0.89, "reaction_energy_eV": -0.29}, "notes_on_the_results": {"doubts": ["At 250 °C its product mostly falls back."]}}]}}, "inhibitor_layers": {"Cu(111)": {"form": "a layer of CH₃S from MeSH, held by S–Cu bonds (MeSH → CH₃S* + ½ H₂)", "molecules_in_the_cell": 9, "molecules_per_nm2": 6.1, "height_Å": 4.1, "bonds_to_the_face": {"S–Cu": {"for_each_molecule": 2.7, "mean_Å": 2.31}}, "share_of_the_face_hidden_from_above": 0.96, "widest_opening_from_above_Å": 0.6, "widest_opening_with_one_missing_Å": 2.9, "energy_of_adding_the_first_eV": {"r²SCAN+rVV10": -1.26, "rev-vdW-DF2": -0.99, "optB88-vdW": -0.99, "spread": "0.27 eV (21%)"}, "loss_by_heat": {"equation": "CH₃S* → CH₃* + S*", "doubts": ["Some of these results are doubtful; see the notes after them."], "top_eV": {"r²SCAN+rVV10": 1.35, "rev-vdW-DF2": 1.27, "optB88-vdW": 1.28, "spread": "0.08 eV (6%)"}, "reaction_energy_eV": {"r²SCAN+rVV10": 0.41, "rev-vdW-DF2": 0.56, "optB88-vdW": 0.63, "spread": "0.22 eV (54%)"}, "vibrations": "calculated and estimated", "log10_rate_of_crossing_its_top_per_molecule_per_second": {"r²SCAN+rVV10": [-2.7, 0.2, 2.2], "rev-vdW-DF2": [-1.9, 0.9, 2.8], "optB88-vdW": [-2.0, 0.8, 2.8], "spread": [0.8, 0.7, 0.6]}, "notes_on_the_results": {"doubts": ["By r²SCAN+rVV10 at 250 °C its product mostly falls back, so its rate of crossing is an upper limit on its decomposing by this path.", "In CH₃S* → CH₃* + S* nothing was followed to the gas. Its products lie where the path ended, which may be far above their lowest places. So the molecule may decompose nearly as fast as it crosses that top."]}}, "loss_by_H₂": {"equation": "CH₃S* + H₂ → MeSH + H*", "doubts": ["Some of these results are doubtful; see the notes after them."], "top_eV": {"r²SCAN+rVV10": 0.95, "rev-vdW-DF2": 0.97, "optB88-vdW": 1.01, "spread": "0.06 eV (6%)"}, "reaction_energy_with_the_by_product_in_the_gas_eV": {"r²SCAN+rVV10": 1.16, "rev-vdW-DF2": 1.05, "optB88-vdW": 1.12, "spread": "0.11 eV (9%)"}, "the_same_with_the_product_settled_to_a_lower_form_which_the_rates_do_not_use_eV": {"r²SCAN+rVV10": 0.91, "rev-vdW-DF2": 0.82, "optB88-vdW": 0.91, "spread": "0.09 eV (10%)"}, "vibrations": "calculated", "log10_rate_per_molecule_per_second": {"r²SCAN+rVV10": [-7.2, -5.1, -3.7], "rev-vdW-DF2": [-7.4, -5.3, -3.8], "optB88-vdW": [-7.9, -5.7, -4.2], "spread": [0.7, 0.6, 0.5]}, "notes_on_the_results": {"doubts": ["A stretch of its way has no located saddle, and a higher one may lie there."]}}}, "SiOCH": {"no_layer": "No layer was built, since by r²SCAN+rVV10 the whole molecule leaves within a second even at 100 °C, and no reaction that was found would leave a lasting product within an hour at 1 kPa and up to 400 °C."}}, "precursor_on_a_full_layer": {"Cu(111)": {"note": "These take the layer as given, though r²SCAN+rVV10 doesn't show it to stay at 250 or 350 °C.", "cell": "1.48 nm², with 153 atoms in the slab and its layer, 2×2 k-points and a cutoff of 540 eV", "not_searched": ["The clean face's reaction Ru(tmm)(CO)₃ → C₇H₅O₃Ru* + H*, by C–H scission wasn't searched here.", "The products of scission of its Ru–CO bond didn't keep their bonds as DFT relaxed them.", "The products of scission of its Ru–tmm bond didn't keep their bonds as DFT relaxed them."], "whole_molecule": {"held_by": "no bond or hydrogen bond, going by distances", "shortest_distances_Å": {"its H to an inhibitor's H": 2.21}, "height_of_its_Ru_above_the_undisturbed_layer's_highest_heavy_atom_Å": 3.3, "bader_charge_of_the_bound_molecule_e": -0.01, "binding_energy_eV": {"r²SCAN+rVV10": -0.5, "rev-vdW-DF2": -0.47, "optB88-vdW": -0.68, "spread": "0.21 eV (42%)"}, "vibrations": "estimated", "desorption": {"log10_rate_constant_per_second": {"r²SCAN+rVV10": [12.9, "at once", "at once"], "rev-vdW-DF2": ["at once", "at once", "at once"], "optB88-vdW": [10.8, 12.1, 13.0]}}}, "fastest_reaction_by_r²SCAN+rVV10_at_250_C": {"equation": "[CH₃S]* + Ru(tmm)(CO)₃ → [CH₃S]Ru(tmm)(CO)₂* + CO, where the inhibitor's group is in square brackets", "doubts": ["Its by-product was started where a simple model of dispersion holds it well, so it may bind more strongly elsewhere on the surface.", "Some of these results are doubtful; see the notes after them."], "sort": "an attack at a lone pair of the inhibitor's S", "lengths_at_its_top_Å": {"Ru–C, parting": 2.81, "Ru–S, forming": 3.29}, "barrier_eV": {"r²SCAN+rVV10": 2.01, "rev-vdW-DF2": 2.07, "optB88-vdW": 1.97, "spread": "0.10 eV (5%)"}, "top_eV": {"r²SCAN+rVV10": 1.51, "rev-vdW-DF2": 1.6, "optB88-vdW": 1.3, "spread": "0.30 eV (20%)"}, "reaction_energy_with_the_by_product_in_the_gas_eV": {"r²SCAN+rVV10": 0.98, "rev-vdW-DF2": 1.05, "optB88-vdW": 0.81, "spread": "0.24 eV (24%)"}, "desorption_barrier_of_the_by_product_eV": {"r²SCAN+rVV10": 0.16, "rev-vdW-DF2": 0.14, "optB88-vdW": 0.2, "spread": "0.06 eV (38%)"}, "vibrations": "estimated", "log10_prefactor_per_second_at_250_C": 13.3, "notes_on_the_results": {"doubts": ["Its saddle wasn't followed down to the reactants and the products."]}}, "log10_rate_of_the_fastest_reaction_per_site_per_second": {"r²SCAN+rVV10": [-18.5, -15.1, -12.7], "rev-vdW-DF2": [-19.6, -15.9, -13.4], "optB88-vdW": [-16.0, -13.0, -11.0], "spread": [3.6, 2.9, 2.4]}}}, "precursor_on_a_layer_with_one_molecule_missing": {"Cu(111)": {"note": "These take the layer as given, though r²SCAN+rVV10 doesn't show it to stay at 250 or 350 °C.", "cell": "1.48 nm², with 148 atoms in the slab and its layer, 2×2 k-points and a cutoff of 540 eV", "not_searched": ["The clean face's reaction Ru(tmm)(CO)₃ → C₇H₅O₃Ru* + H*, by C–H scission wasn't searched here.", "The products of scission of its Ru–tmm bond didn't keep their bonds as DFT relaxed them."], "whole_molecule": {"held_by": "no bond or hydrogen bond, going by distances", "shortest_distances_Å": {"its H to an inhibitor's C": 2.67}, "height_of_its_Ru_above_the_undisturbed_layer's_highest_heavy_atom_Å": 2.4, "bader_charge_of_the_bound_molecule_e": -0.03, "binding_energy_eV": {"r²SCAN+rVV10": -0.82, "rev-vdW-DF2": -0.71, "optB88-vdW": -0.93, "spread": "0.22 eV (27%)"}, "vibrations": "estimated", "desorption": {"log10_prefactor_per_second_at_250_C": 17.6, "log10_rate_constant_per_second": {"r²SCAN+rVV10": [9.1, 10.8, 11.8], "rev-vdW-DF2": [10.4, 11.8, 12.7], "optB88-vdW": [7.8, 9.7, 10.9], "spread": [2.6, 2.1, 1.8]}}}, "log10_rate_of_the_fastest_reaction_per_site_per_second": {"r²SCAN+rVV10": [-11.2, -9.3, -7.9], "rev-vdW-DF2": [-14.7, -12.1, -10.3], "optB88-vdW": [-12.3, -10.1, -8.7], "spread": [3.5, 2.8, 2.4]}, "other_reactions": [{"equation": "Ru(tmm)(CO)₃ → Ru(tmm)(CO)₂* + CO*", "doubts": ["Some of these results are doubtful; see the notes after them."], "r²SCAN+rVV10": {"top_eV": 0.86, "reaction_energy_eV": 0.52}, "notes_on_the_results": {"doubts": ["At 250 °C its product mostly falls back.", "Its saddle wasn't followed down to the reactants and the products.", "The search moved inhibitors by up to 3.3 Å across the face, and the energies include that. No barrier to those moves was calculated, so the layer may block more than this shows."]}}]}}, "comparison": {"about": "These are calculated steps on ideal slabs, and no forecast of whether or where a film grows, even where the methods agree. A rule that we built on such steps called 22 of 50 published cases of selective deposition rightly (44%), where always saying “no selectivity” gets 25. What follows comes from the same states as the rates above. The precursor's uptake is how often an empty site gains it for at least a second. Where the bound molecule stays that long, every collision is assumed to count, less any that a calculated saddle before that state turns back. Otherwise it's the collisions times the chance of its likeliest reaction that leaves its central atom there. It has a range where a product can fall back or carry that atom off, or where the whole molecule, if it ignored its neighbours, would fill most sites but leaves within a second, as the further step that uses that state up takes a second or no time. Where r²SCAN+rVV10 has a by-product leave within that second, its calculated exit is the further step, and gives no range. By our own criterion the inhibitor stays where a lone molecule takes the layer's form within 100 s at 100 Pa, and then can't return to the gas within a second. A form that loses an H to a metal, or an acidic one to a bare metallic nitride's N or a metal's adsorbed O (whose hop to the metal is assumed), stays instead unless it's over 0.2 eV uphill in free energy, with that H adsorbed or gone as H₂ at 0.1 Pa, and always where we lack the H's energy. The layer is then taken to be complete, unless heat removes one of its molecules, or takes one over the top of a scission on a metal (other than a β hydrogen's), within a second, which may only thin it, and the precursor then has no rate. Nor has it where a form that wouldn't last crosses such a top, or loses one of two fragments other than H, sooner than it returns to the gas. Otherwise, where no form stays the surface is taken to be clean, though a few molecules may still break there, and where only another form does, whose layer wasn't calculated, the precursor has no rate. A layer is full by our own cut-off on what a further molecule gains, and a missing molecule's site is as it was before the inhibitor came. Further bonds, cross-links and reactions of a molecule's leftover ligands are left out, and only a few sorts of loss were searched. A form that has given off a by-product is assumed not to return, though on a hydroxylated oxide it might, by taking a neighbouring OH's proton.", "the_inhibitor's_fate": {"Cu(111)": {"r²SCAN+rVV10": ["stays", "thins or decomposes", "thins or decomposes"], "rev-vdW-DF2": ["stays", "thins or decomposes", "thins or decomposes"], "optB88-vdW": ["stays", "thins or decomposes", "thins or decomposes"]}, "SiOCH": {"r²SCAN+rVV10": ["reacts too slowly to stay", "reacts too slowly to stay", "reacts too slowly to stay"], "rev-vdW-DF2": ["reacts too slowly to stay", "reacts too slowly to stay", "reacts too slowly to stay"], "optB88-vdW": ["reacts too slowly to stay", "reacts too slowly to stay", "reacts too slowly to stay"], "HSE06-D3(BJ)": ["reacts too slowly to stay", "reacts too slowly to stay", "reacts too slowly to stay"], "ωB97M-V": ["reacts too slowly to stay", "reacts too slowly to stay", "reacts too slowly to stay"]}}, "log10_of_the_precursor's_uptake_on_Cu(111)_over_that_on_SiOCH": {"without the inhibitor": {"r²SCAN+rVV10": [10.9, "8.8 to 10.2", "5.8 to 11.0"], "rev-vdW-DF2": [6.0, "2.7 to 7.3", "0.8 to 8.3"], "optB88-vdW": ["3.1 to 5.0", "0.7 to 5.3", "-1.4 to 6.6"], "spread": [7.8, 8.1, 7.2]}}, "at_250_C": {"the inhibitor": "By r²SCAN+rVV10, on Cu(111) the inhibitor thins or decomposes, and on SiOCH it reacts too slowly to stay. On Cu(111) the layer's form lasts only if the H that it loses is carried off. On Cu(111) heat breaks up a better-held molecule of the layer in very roughly 10^0 s (CH₃S* → CH₃* + S*, +0.4 eV), though its fragments may rejoin. What that leaves can differ from the calculated gap.", "without the inhibitor": "By r²SCAN+rVV10, on Cu(111) the precursor is taken up by reacting (Ru(tmm)(CO)₃ → Ru(tmm)(CO)₂* + CO*), at very roughly 10^3 s⁻¹, or at about 10^4 s⁻¹ if the product of another path (Ru(tmm)(CO)₃ → Ru(CO)₃* + tmm*), which can fall back, is used up at once. On Cu(111) the top is approximate, so the rate is rough. On SiOCH the precursor is taken up by reacting (O–H* + Ru(tmm)(CO)₃ → O–Ru(CO)₃(tmm·H)*), at about 10^-6 s⁻¹. On SiOCH that reaction may have an easier way than the one that is given, so the rate may be too low. Its calculated uptake is at least tenfold faster on Cu(111) by r²SCAN+rVV10 and rev-vdW-DF2, but left undecided between the two by optB88-vdW."}}, "run_times": {"about": "Measured hours of all the calculations that this pair draws on, most of which other records share. A card is a GPU.", "programs": ["dft", "dft", "PET-MAD-S 1.6.0", "dft-python", "simple-dftd3 1.7"], "r²SCAN+rVV10": {"core_hours": 1454.62, "card_hours": 0.31}, "rev-vdW-DF2": {"core_hours": 220.59}, "optB88-vdW": {"core_hours": 218.29}, "HSE06-D3(BJ)": {"core_hours": 4.86, "card_hours": 0.08}, "ωB97M-V": {"core_hours": 8.68, "card_hours": 0.16}, "searches, and other runs": {"core_hours": 800.49, "card_hours": 0.24}}}